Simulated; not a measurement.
{"material": "amorphous SiO₂/largely crystalline HfO₂ with an oxide layer of In, at 10.9×10¹⁴ cations/cm²", "family": "thinner and thicker dipole layers between amorphous silica and largely crystalline hafnia", "design": {"dopant": "In", "codopant": null, "share": 50, "cations": 12}, "added_cations_1e14_per_cm2": {"In": 10.88}, "method": "Learned potentials made this structure. NEP89 quenched the two films, and PET-MAD relaxed them, and then, with every mass set to 25 u, melted the middle of the stack at 5000 K, held it at 3200 K for 4.5 ps, cooled it to 1400 K in 9 ps and then to 100 K, and relaxed it. r²SCAN at 500 eV (PAW, Γ point, dipole correction) then relaxed it for up to 12 steps, towards 0.12 eV/Å. Atoms tagged 0 stayed where the potentials put them, and those tagged 2 moved as one body. The undoped stacks' and crystalline oxides' values were calculated beforehand in the DFT code, with the same PAW files. A threshold shift is the vacuum step of a blank, which is the same stack with a layer of HfO₂, less this stack's. The blank's layer has as many cations as this one. What HSE06 adds to the blank is taken from a blank with eight. No cell was tested for whether bonds still join the silica to the hafnia.", "check_against_measurements": "At this dose the method failed its check. With La, Al and Y, mean shifts from the blank were 0.37 V off, where predicting no shift gives 0.29, though the three came out in the measured order. From the stack with no layer, which wasn't the check's zero, they were 0.20 V off. The measured values were interpolated or scaled from other doses, and the other elements and quantities are unchecked at this one. No measured shift was compared for In.", "limits": "There is no silicon channel, gate metal or fixed charge, and the layer was put at the interface by hand. The potentials have no explicit long-range electrostatics. PET-MAD's energies favour large dipoles more than r²SCAN's do, so it probably exaggerates differences between layers. The slab's free faces can set its gap. The melt's height is fixed by an assumed volume for each oxide, which the added thickness mostly repeats.", "note": "This is one small glass. Its step scatters from glass to glass by 0.6 to 1.2 V, depending on the layer, so only the mean of many is a prediction. A state's shares are as the DFT code divides it among the atoms, and another division would give other shares.", "zero_of_the_shifts": "The blank only adds HfO₂ to HfO₂, which should shift nothing, yet its vacuum step lies 0.41 ± 0.05 V from that of the stack with no layer, for an unknown cause. So the zero of these shifts is unsure by about that much, and those from the blank were mostly more negative than the measured ones. This layer's mean shift is negative from the blank and positive from the stack with no layer, so the calculation doesn't show which way it moves a threshold.", "threshold_shift_of_all_cells_V": {"mean": -0.212, "standard_error": 0.07, "cells": 126, "mean_from_the_stack_with_no_layer": 0.197}, "r2SCAN": {"vacuum_step_hafnia_less_silica_eV": -1.299, "slab_gap_eV": 2.91, "highest_filled_state_shares": {"Si": 0.01, "O": 0.95, "Hf": 0.02, "In": 0.02}, "lowest_empty_state_shares": {"Si": 0.04, "O": 0.57, "Hf": 0.04, "In": 0.36}, "threshold_shift_V": -0.553, "largest_force_left_eV_per_angstrom": 0.112, "dopants": {"In": {"effective_coordination_number": 4.74, "oxygen_bond_angstrom": 2.13, "share_of_its_oxygens_on_Si": 0.63, "share_of_its_oxygens_on_Hf": 0.44}}, "Si_O_Si_bridges": 35, "oxygens_on_one_Si": 26, "O_O_bonds": 0}, "structure_from_the_learned_potentials": {"cell_angstrom": [10.5, 10.5, 30.0], "elements": "Si O O O O O O Si O Si O O Si O Si Si O O O O O O O Si O Si Si Si O Si O O Si O Si O O O Si Si O O O O O O Si Si O O O O O O Si Si O O O O O Si Si O O O O Si O Si O Si Hf O O Hf O O Hf Hf Hf O O Hf O O Hf O O O O O O Hf Hf O O Hf O O O O O O O O Hf O O Hf O O Hf Hf O O Hf O O O O O O Hf O Hf O O O Hf O O O Hf Hf Hf Hf O O O O O Hf Hf In O O In In O O O O O O O O In O O O In In In O In In In O O In O O In", "tags": "111010101010111010011001010101100011111010010110000111001101001101000001211112221112221121212212111211121112221221221211222121111212212121212222111111111111111111111111111111", "positions_angstrom": [[9.688, 5.932, 13.858], [6.996, 0.134, 15.514], [6.255, 4.575, 16.668], [4.388, 4.452, 6.024], [0.738, 5.373, 13.874], [7.135, 4.186, 5.957], [1.456, 5.043, 11.077], [8.097, 5.47, 6.333], [7.733, 2.026, 12.074], [2.338, 1.19, 5.769], [6.443, 1.195, 9.767], [5.652, 2.505, 7.402], [4.534, 7.738, 9.364], [7.418, 6.082, 10.231], [4.916, 1.177, 18.186], [0.326, 8.301, 8.394], [5.325, 8.608, 10.59], [5.387, 7.601, 8.002], [7.51, 8.94, 6.935], [5.268, 2.541, 11.603], [9.677, 7.463, 14.432], [2.685, 3.723, 7.737], [7.8, 0.941, 7.526], [1.295, 3.462, 11.094], [9.202, 10.196, 5.38], [6.717, 2.382, 10.858], [0.176, 9.542, 5.711], [1.896, 5.937, 14.912], [9.549, 5.746, 5.632], [3.894, 1.807, 12.061], [6.998, 7.506, 12.397], [5.148, 8.707, 5.74], [6.307, 1.23, 8.174], [0.181, 9.492, 7.326], [8.549, 0.656, 15.468], [6.752, 4.814, 12.52], [9.821, 7.858, 9.626], [3.327, 8.638, 8.794], [7.36, 4.94, 9.084], [5.132, 10.328, 5.996], [3.692, 1.671, 13.724], [1.743, 5.409, 5.797], [5.978, 4.854, 8.238], [2.656, 2.861, 11.851], [0.517, 6.892, 7.604], [3.492, 1.733, 9.315], [7.547, 6.018, 11.851], [0.481, 6.482, 6.03], [0.49, 7.967, 5.244], [2.345, 2.781, 5.311], [3.814, 0.568, 5.451], [4.346, 7.485, 12.847], [1.076, 9.346, 9.625], [8.637, 5.098, 14.805], [2.765, 4.144, 6.166], [6.256, 7.944, 6.672], [7.418, 3.537, 9.925], [3.943, 6.443, 10.099], [8.501, 5.274, 7.908], [0.191, 2.864, 12.173], [6.557, 0.323, 5.334], [7.849, 10.387, 6.265], [5.553, 8.375, 12.189], [9.499, 9.782, 11.485], [1.267, 0.123, 5.139], [1.125, 2.734, 9.615], [5.297, 0.058, 7.622], [2.272, 2.344, 8.482], [1.971, 1.234, 7.352], [5.749, 4.013, 6.848], [7.004, 6.656, 6.053], [0.03, 8.777, 10.823], [9.983, 2.187, 24.426], [5.84, 2.62, 14.671], [6.669, 3.902, 21.09], [6.04, 5.788, 20.6], [7.2, 7.475, 21.21], [3.585, 3.936, 24.852], [2.143, 7.434, 23.33], [4.734, 5.684, 24.418], [0.385, 2.334, 20.701], [4.37, 2.315, 19.279], [1.698, 8.542, 18.799], [9.981, 5.686, 24.434], [5.983, 5.685, 22.833], [6.025, 0.434, 24.8], [0.78, 4.03, 17.242], [2.031, 3.878, 21.19], [8.833, 7.437, 24.861], [7.245, 0.454, 21.189], [8.837, 0.443, 24.86], [9.942, 7.229, 20.56], [8.834, 3.935, 24.856], [4.732, 9.182, 24.424], [8.334, 7.726, 19.45], [0.733, 9.179, 22.849], [1.154, 9.365, 16.16], [5.962, 1.96, 20.781], [4.333, 10.212, 18.511], [0.776, 3.938, 24.799], [3.657, 7.411, 17.159], [9.655, 9.452, 19.445], [9.902, 4.084, 20.922], [3.261, 9.183, 23.036], [3.027, 4.0, 17.357], [7.048, 9.254, 19.165], [0.575, 5.596, 20.803], [8.512, 2.187, 23.036], [0.777, 0.436, 24.799], [7.398, 7.436, 23.327], [9.251, 1.689, 19.912], [3.585, 7.434, 24.851], [9.984, 9.186, 24.436], [3.0, 3.781, 19.315], [8.511, 9.188, 23.049], [3.257, 5.685, 23.035], [8.35, 0.411, 18.838], [0.74, 2.185, 22.843], [1.107, 3.075, 15.605], [0.898, 0.417, 13.319], [0.731, 5.689, 22.847], [3.264, 2.183, 23.042], [6.026, 3.941, 24.799], [5.709, 9.343, 20.744], [3.586, 0.432, 24.855], [0.787, 9.039, 20.621], [6.578, 7.186, 15.519], [8.965, 7.395, 17.511], [1.201, 2.769, 18.876], [7.399, 0.437, 23.332], [1.957, 7.395, 21.195], [8.51, 5.687, 23.046], [6.025, 7.431, 24.795], [5.212, 0.602, 14.741], [7.396, 3.938, 23.327], [7.817, 5.643, 16.828], [4.732, 2.184, 24.431], [1.01, 8.074, 11.948], [5.986, 2.191, 22.848], [3.388, 5.256, 14.85], [0.775, 7.437, 24.808], [5.986, 9.18, 22.842], [2.147, 3.934, 23.326], [2.148, 0.433, 23.328], [0.426, 7.778, 17.212], [8.858, 1.962, 14.537], [9.375, 4.524, 17.411], [3.027, 9.421, 17.117], [3.213, 7.001, 19.178], [4.17, 9.54, 15.368], [2.224, 7.449, 14.427], [7.196, 6.083, 18.94], [5.951, 9.606, 13.22], [9.155, 9.949, 14.498], [1.383, 0.414, 21.049], [4.678, 0.467, 21.101], [4.775, 7.63, 20.391], [4.553, 3.729, 15.959], [3.672, 0.28, 11.639], [1.138, 5.949, 16.369], [4.324, 5.202, 19.777], [9.53, 1.051, 12.528], [3.095, 10.312, 9.772], [4.458, 7.372, 15.141], [1.579, 5.488, 19.032], [2.621, 6.632, 11.657], [0.75, 8.998, 14.079], [7.656, 8.5, 14.381], [9.033, 0.721, 16.999], [9.115, 5.956, 12.334], [7.499, 3.464, 13.869], [4.579, 1.542, 16.646], [6.474, 1.353, 18.717], [1.58, 2.26, 13.861]]}, "structure_after_r2SCAN": {"cell_angstrom": [10.5, 10.5, 30.0], "elements": "Si O O O O O O Si O Si O O Si O Si Si O O O O O O O Si O Si Si Si O Si O O Si O Si O O O Si Si O O O O O O Si Si O O O O O O Si Si O O O O O Si Si O O O O Si O Si O Si Hf O O Hf O O Hf Hf Hf O O Hf O O Hf O O O O O O Hf Hf O O Hf O O O O O O O O Hf O O Hf O O Hf Hf O O Hf O O O O O O Hf O Hf O O O Hf O O O Hf Hf Hf Hf O O O O O Hf Hf In O O In In O O O O O O O O In O O O In In In O In In In O O In O O In", "tags": "111010101010111010011001010101100011111010010110000111001101001101000001211112221112221121212212111211121112221221221211222121111212212121212222111111111111111111111111111111", "positions_angstrom": [[9.743, 5.785, 13.696], [7.01, -0.071, 15.365], [6.263, 4.363, 16.233], [4.388, 4.452, 6.024], [0.756, 5.158, 13.674], [7.135, 4.186, 5.957], [1.467, 5.023, 11.0], [8.097, 5.47, 6.333], [7.716, 2.009, 11.994], [2.338, 1.19, 5.769], [6.419, 1.179, 9.76], [5.652, 2.505, 7.402], [4.488, 7.686, 9.327], [7.378, 6.073, 10.185], [4.934, 0.921, 17.911], [0.326, 8.301, 8.394], [5.322, 8.582, 10.492], [5.387, 7.601, 8.002], [7.51, 8.94, 6.935], [5.235, 2.605, 11.521], [9.769, 7.302, 14.313], [2.685, 3.723, 7.737], [7.8, 0.941, 7.526], [1.245, 3.451, 11.017], [9.202, 10.196, 5.38], [6.691, 2.393, 10.81], [0.176, 9.542, 5.711], [1.934, 5.744, 14.667], [9.549, 5.746, 5.632], [3.885, 1.826, 11.972], [7.085, 7.482, 12.301], [5.148, 8.707, 5.74], [6.307, 1.23, 8.174], [0.181, 9.492, 7.326], [8.553, 0.497, 15.31], [6.749, 4.797, 12.488], [9.79, 7.839, 9.58], [3.256, 8.569, 8.764], [7.363, 4.927, 9.058], [5.132, 10.328, 5.996], [3.676, 1.672, 13.646], [1.743, 5.409, 5.797], [5.978, 4.854, 8.238], [2.606, 2.826, 11.768], [0.517, 6.892, 7.604], [3.476, 1.722, 9.328], [7.563, 5.965, 11.788], [0.481, 6.482, 6.03], [0.49, 7.967, 5.244], [2.345, 2.781, 5.311], [3.814, 0.568, 5.451], [4.482, 7.398, 12.735], [1.04, 9.362, 9.614], [8.705, 4.948, 14.634], [2.765, 4.144, 6.166], [6.256, 7.944, 6.672], [7.432, 3.518, 9.875], [3.923, 6.401, 10.093], [8.501, 5.274, 7.908], [0.132, 2.821, 12.057], [6.557, 0.323, 5.334], [7.849, 10.387, 6.265], [5.638, 8.328, 12.06], [9.405, 9.712, 11.433], [1.267, 0.123, 5.139], [1.083, 2.72, 9.549], [5.297, 0.058, 7.622], [2.272, 2.344, 8.482], [1.971, 1.234, 7.352], [5.749, 4.013, 6.848], [7.004, 6.656, 6.053], [-0.024, 8.757, 10.77], [9.993, 1.943, 24.093], [5.902, 2.354, 14.45], [6.674, 3.672, 20.765], [6.031, 5.553, 20.292], [7.197, 7.235, 20.884], [3.595, 3.692, 24.52], [2.153, 7.191, 22.998], [4.744, 5.44, 24.086], [0.401, 2.093, 20.389], [4.369, 2.054, 18.993], [1.709, 8.318, 18.474], [9.991, 5.442, 24.102], [5.993, 5.441, 22.501], [6.035, 0.19, 24.467], [0.735, 3.9, 17.032], [2.044, 3.647, 20.866], [8.844, 7.194, 24.528], [7.249, 0.207, 20.834], [8.847, 0.199, 24.528], [9.948, 6.988, 20.25], [8.844, 3.691, 24.523], [4.742, 8.938, 24.092], [8.337, 7.501, 19.155], [0.743, 8.936, 22.516], [1.229, 9.19, 15.88], [5.966, 1.736, 20.466], [4.405, 9.939, 18.265], [0.786, 3.694, 24.466], [3.715, 7.182, 16.871], [9.653, 9.212, 19.158], [9.91, 3.844, 20.62], [3.271, 8.939, 22.704], [3.046, 3.767, 17.051], [7.046, 9.008, 18.851], [0.57, 5.35, 20.488], [8.522, 1.944, 22.704], [0.787, 0.192, 24.466], [7.408, 7.193, 22.995], [9.242, 1.462, 19.679], [3.595, 7.19, 24.519], [9.994, 8.942, 24.104], [3.019, 3.523, 18.991], [8.522, 8.945, 22.717], [3.267, 5.441, 22.703], [8.336, 0.18, 18.622], [0.75, 1.942, 22.511], [0.993, 2.932, 15.414], [0.899, 0.324, 13.104], [0.741, 5.445, 22.515], [3.274, 1.94, 22.71], [6.036, 3.697, 24.467], [5.684, 9.106, 20.407], [3.596, 0.189, 24.523], [0.795, 8.802, 20.296], [6.643, 7.016, 15.341], [8.942, 7.226, 17.203], [1.198, 2.551, 18.572], [7.409, 0.194, 23.0], [1.969, 7.155, 20.86], [8.52, 5.444, 22.714], [6.035, 7.187, 24.462], [5.24, 0.393, 14.483], [7.406, 3.694, 22.995], [7.78, 5.462, 16.599], [4.742, 1.941, 24.099], [0.967, 8.022, 11.847], [5.996, 1.947, 22.516], [3.409, 5.047, 14.571], [0.785, 7.193, 24.476], [5.996, 8.937, 22.51], [2.157, 3.69, 22.994], [2.158, 0.19, 22.996], [0.387, 7.634, 16.882], [8.844, 1.812, 14.4], [9.346, 4.378, 17.224], [3.086, 9.192, 16.85], [3.199, 6.744, 18.868], [4.207, 9.308, 15.099], [2.254, 7.218, 14.047], [7.169, 5.866, 18.623], [6.026, 9.596, 13.014], [9.204, 9.804, 14.364], [1.397, 0.171, 20.72], [4.692, 0.24, 20.814], [4.763, 7.378, 20.085], [4.524, 3.458, 15.631], [3.73, 0.278, 11.58], [1.19, 5.808, 16.123], [4.33, 4.949, 19.463], [9.5, 1.001, 12.409], [3.108, 10.274, 9.723], [4.54, 7.143, 14.914], [1.582, 5.241, 18.713], [2.624, 6.583, 11.681], [0.778, 8.893, 13.853], [7.74, 8.357, 14.283], [9.077, 0.541, 16.821], [9.144, 5.865, 12.188], [7.502, 3.377, 13.79], [4.542, 1.278, 16.393], [6.489, 1.143, 18.401], [1.551, 2.15, 13.703]]}, "run_times": ["melt and quench of 2 cells with the learned potential PET-MAD, 64 runs (174 atoms): 3,226 to 5,689 s each on 4 vCPUs (AMD EPYC, Intel Xeon).", "r²SCAN relaxation, 127 runs (174 atoms): 132 to 1,174 s each on 16 vCPUs (AMD EPYC, Intel Xeon).", "HSE06 single point, 4 runs (174 atoms): 539 to 1,012 s each on 16 vCPUs (AMD EPYC, Intel Xeon)."]}